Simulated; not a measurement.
{"formula": "MgZn2WO6", "space_group": "R3", "property": "Bader charges", "method": {"name": "r²SCAN, with Bader's analysis of the density", "program": "our DFT code", "known_error": "In our tests on over 100 crystals, our DFT code's and VASP's mean charges of an element differed by 0.01 e in the median, and by about 0.3 e at most, in perchlorates, where our DFT code's match a calculation with all the electrons."}, "notes": ["Sites are numbered by element in the order of the structure's list, and are given only where an element's atoms differ by 0.05 e or more.", "A Bader charge is not an oxidation state: in a salt it's usually smaller, and in an alloy it also counts how the atoms share the space.", "Our own script averages the atoms' charges, and gives any maximum of the density on a bond between two like atoms of a non-metal or metalloid to those atoms.", "The values leave out spin–orbit coupling.", "The remaining notes are on the crystal's structure and ground state.", "In a wide-gap oxide of Ti, V, Nb, Ta, Mo or W, the gap in r²SCAN is typically 0 to 15% below the measured edge of absorption, by our tests."], "values": {"mean_charges_e": {"Mg": 1.77, "Zn": 1.36, "W": 3.16, "O": -1.28}, "charges_of_unlike_sites_e": {"Zn1": 1.33, "Zn2": 1.4, "O1": -1.32, "O2": -1.23}, "mean_basin_volumes_Å3": {"Mg": 4.7, "Zn": 9.4, "W": 8.6, "O": 12.4}}, "structure": {"cell": {"a": 5.166, "c": 13.817}, "sites": [["Mg", "3a", 0, 0, 0], ["Zn", "3a", 0, 0, 0.2451], ["Zn", "3a", 0, 0, 0.709], ["W", "3a", 0, 0, 0.4974], ["O", "9b", 0.0178, 0.7167, 0.5931], ["O", "9b", 0.0376, 0.3449, 0.0958]], "relaxed_in": "r²SCAN", "starting_structure": "a calculated one from the Alexandria database"}, "ground_state": {"method": "r²SCAN", "program": "our DFT code", "energy_above_hull_meV_per_atom": 65, "magnetic_order": "none"}, "run_times": {"this_property": ["Our DFT code, r²SCAN single point with Bader charges (10 atoms, 7×7×7 k-mesh): 19 s on 4 vCPUs (AMD EPYC)."]}}